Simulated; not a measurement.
{"formula": "Ba4Ga6O12S", "space_group": "I-43m", "property": "piezoelectric response", "method": {"name": "r²SCAN, from the Berry phases and stresses of strained cells, the Born charges and the vibrations at Γ, at 0 K", "program": "dft", "known_error": "In our tests of r²SCAN on three crystals like wurtzite, d₃₃ was 2 to 20% from the measured one, and a soft crystal's coefficients, or those whose electrons' and atoms' parts largely cancel, can be much further off."}, "notes": ["The coefficients are the independent ones of one domain, in Voigt's notation, with x along a and y in the plane of a and b. e is for a held strain, and d for a free crystal. Both change sign in the inverted crystal.", "The remaining notes are on the crystal's structure and ground state.", "The gap in r²SCAN is typically 20 to 30% too narrow, by our tests."], "structure": {"cell": {"a": 9.729}, "sites": [["Ba", "8c", 0.1849, 0.1849, 0.1849], ["Ga", "12d", 0.25, 0.5, 0], ["O", "24g", 0.1577, 0.1577, 0.4543], ["S", "2a", 0, 0, 0]], "relaxed_in": "r²SCAN", "starting_structure": "a calculated one from the Open Quantum Materials Database"}, "values": {"largest_longitudinal_e_C_per_m2": 0.36, "largest_longitudinal_d_pC_per_N": 5.4, "largest_shear_d_pC_per_N": 9.4, "size_of_hydrostatic_d_pC_per_N": 0.0, "largest_longitudinal_g_mV_m_per_N": 55.6, "largest_thickness_coupling_k2_percent": 1.1, "largest_shear_thickness_coupling_k2_percent": 3.0, "largest_clamped_film_e31f_C_per_m2": 0.35, "largest_harvesting_figure_GPa": 1.3, "e_C_per_m2": {"e14": 0.31}, "d_pC_per_N": {"d14": 9.4}, "elastic_constants_GPa": {"C11": 103, "C12": 66.0, "C44": 33.1}}, "ground_state": {"method": "r²SCAN", "program": "dft", "energy_above_hull_meV_per_atom": 40, "magnetic_order": "none"}, "notes_on_the_results": {"notes": ["The longitudinal e is largest in size along [111], at +0.36 C/m². Of that, −0.02 comes from the electrons with the atoms held, and +0.38 from the atoms' shifts, to which the vibration at 59 cm⁻¹ (53% O, 31% Ba and 15% Ga, by kinetic energy) gives +0.23.", "A plate's most nearly longitudinal thickness vibration has a coupling k² of up to 1.1%, with the plate's normal along [111]. Along it, the static permittivity with the cell held is 10.7, and the stiffness against stretching is 122 GPa. A shear thickness vibration's k² is up to 3.0%, with the normal along [110]. Its motion is along (x, y, z) = (0.00, 0.00, 1.00), with an e of 0.31 C/m² in size and a stiffness at zero field of 33.1 GPa. The static permittivity along that normal is 10.7.", "In a film that its substrate holds in the plane, the transverse coefficient e₃₁,f, which is the charge on its faces for a stretch in the plane, is up to 0.35 C/m² in size, with the film's normal along (x, y, z) = (0.56, 0.56, 0.62). With that normal, e₃₁,f is −0.35 C/m² for a stretch along (x, y, z) = (0.71, −0.71, 0.00), against −0.33 for one across that. Of the −0.35, +0.02 comes from the electrons with the atoms held, and −0.37 from the atoms' shifts, to which the vibration at 59 cm⁻¹ (53% O, 31% Ba and 15% Ga, by kinetic energy) gives −0.22. The harvesting figure e₃₁,f²/ε is up to 1.3 GPa, with the normal along (x, y, z) = (0.56, 0.56, 0.62), where the film's relative permittivity is 10.8.", "In size, the largest longitudinal d is 5.4 pC/N, along [111]. The largest voltage coefficient g of a plate with electrodes on its faces, which is d over the free crystal's permittivity, both along its normal, is 55.6 mV m/N, along [111]. The largest shear coefficient of any cut is 9.4 pC/N in size, with the field along [001], and the shear in the plane normal to the field. The crystal isn't polar, so an equal pressure on all sides gives no polarisation."]}, "run_times": {"this_property": ["r²SCAN DFPT Γ-point phonons, permittivity and Born charges with their ground state (23 atoms, 32 k-points, further k-points of its own for the field's response): 54 s on 16 vCPUs (AMD EPYC).", "r²SCAN single point with Berry-phase polarisation, 3 runs (23 atoms, 3×3×3 k-mesh): 14 to 19 s each on 4 vCPUs (AMD EPYC), summing to 51 s.", "Together these used 18 vCPU-minutes."]}}